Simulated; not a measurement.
{"formula": "BiI3", "space_group": "R-3", "property": "relaxed structure and ground state", "method": {"name": "r²SCAN0", "program": "dft", "in_general": "The crystal is relaxed with density functional theory in a plane-wave PAW code, using r²SCAN0, a hybrid of r²SCAN with a quarter of exact exchange, with spin. DFT starts from a learned potential's guess (PET-MAD or PET-OMat) where that lies near the starting structure, and from the starting structure too where the guess goes far. A few collinear magnetic orders are tried wherever a moment survives, and the relaxation keeps the starting symmetry unless such an order lowers it. All this is at 0 K, for perfectly ordered crystals, without zero-point energy, spin–orbit coupling, a Hubbard U or long-range dispersion forces. Here r²SCAN relaxes each crystal first and searches its magnetic orders. r²SCAN0 then relaxes it again on a coarser k-mesh, and its energy is corrected to the usual mesh by the change that r²SCAN shows between the two. In HSE06, where we tested it, that leaves an error of about 2 meV per atom in an insulator, and up to 20 in a metal. Where both functionals give a crystal no moments and a gap of over 0.15 eV, and r²SCAN shows that the coarser mesh displaces its structure, that is corrected in the same way.", "caveats": ["Spin–orbit coupling, which is left out, may narrow this gap. In our tests on 266 insulators with bismuth, pooled over methods from PBE and r²SCAN to hybrids and G₀W₀, it took 0.45 eV off the gap in the median, and up to 1.7."]}, "structure": {"cell": {"a": 7.663, "c": 21.717}, "sites": [["Bi", "6c", 0, 0, 0.1669], ["I", "18f", 0.0138, 0.3348, 0.9159]], "relaxed_in": "r²SCAN0", "starting_structure": "a measured one from the Crystallography Open Database", "before_relaxation": {"space_group": "R-3", "cell": {"a": 7.516, "c": 20.718}, "sites": [["Bi", "6c", 0, 0, 0.1667], ["I", "18f", 0.002, 0.3415, 0.9195]]}}, "values": {"volume_Å3_per_atom": 46.02, "density_g_per_cm3": 5.32, "formation_energy_eV_per_atom": -0.541, "band_gap_eV": 4.03, "least_direct_gap_eV": 4.05, "magnetic_order": "none"}, "measured": ["Measured at an unlisted temperature: a = 7.516 Å and c = 20.718 Å (Zeitschrift für Kristallographie 123, 67, 1966; COD 8104287). The relaxed volume is 9.0% larger. In the measured cell, the relaxed fractional coordinates put every atom within 0.15 Å of its measured place."], "notes_on_the_results": {"notes": ["Relaxed BiI₃: space group R-3, 8 atoms in the primitive cell, 46.02 Å³ per atom, 5.32 g/cm³", "Neighbours: Bi has 6 I (3 at 3.07 and 3 at 3.09 Å) [BiI₆ octahedron]. I has 2 Bi at 3.07 and 3.09 Å (92° apart).", "The strongest bonds, judged by their lengths, form layers, and the shortest contact between those is I–I at 4.43 Å.", "Formation energy: −0.541 eV per atom, from rhombohedral Bi (space group R-3m) and solid I₂ (space group Cmce).", "Magnetism: no moments.", "r²SCAN had relaxed the crystal to 46.47 Å³ per atom.", "Band gap (r²SCAN0): 4.03 eV, indirect, from a point near k = (0.08, 0.11, 0.89) to the zone-boundary point k = (0, 0, 1.5). At their nearest, the two edges' k-points lie 0.23 Å⁻¹ apart. The least direct gap is 4.05 eV, at the zone-boundary point k = (0, 0, 1.5). Spin–orbit coupling, which is left out, may narrow this gap. In our tests on 266 insulators with bismuth, pooled over methods from PBE and r²SCAN to hybrids and G₀W₀, it took 0.45 eV off the gap in the median, and up to 1.7. On this structure r²SCAN's gap is 2.84 eV, and its least direct gap is 2.89 eV. Here k is in the reciprocal axes of the conventional cell."]}, "run_times": {"this_calculation": ["r²SCAN single point, 3 runs (8 atoms): from 6 s (16 k-points) to 21 s (3×3×3 k-mesh, spin-polarised) on 4 vCPUs, summing to 35 s.", "r²SCAN relaxation (8 atoms, 3×3×3 k-mesh, 6 steps): 9 s on 4 vCPUs (Intel Xeon).", "r²SCAN relaxation (8 atoms, 100 k-points, 2 steps): 10 s on 16 vCPUs (Intel Xeon).", "r²SCAN0 relaxation (8 atoms, 16 k-points, 4 steps): 53 s on 16 vCPUs (Intel Xeon).", "r²SCAN single point with band energies, 3 runs (8 atoms, 3×3×3 k-mesh): from 8 s (bands at 18 k-points) to 13 s (bands at 51 k-points) on 4 vCPUs (AMD EPYC), summing to 29 s.", "r²SCAN0 single point with band energies (8 atoms, 3×3×3 k-mesh, bands at 6 k-points): 31 s on 16 vCPUs (Intel Xeon).", "Together these used 30 vCPU-minutes."]}}